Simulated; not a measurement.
{"formula": "ScFeSi2", "space_group": "Cmce", "property": "Bader charges", "method": {"name": "r²SCAN, with Bader's analysis of the density", "program": "our DFT code", "known_error": "In our tests on over 100 crystals, our DFT code's and VASP's mean charges of an element differed by 0.01 e in the median, and by about 0.3 e at most, in perchlorates, where our DFT code's match a calculation with all the electrons."}, "notes": ["Sites are numbered by element in the order of the structure's list, and are given only where an element's atoms differ by 0.05 e or more.", "A Bader charge is not an oxidation state: in a salt it's usually smaller, and in an alloy it also counts how the atoms share the space.", "Our own script averages the atoms' charges, and gives any maximum of the density on a bond between two like atoms of a non-metal or metalloid to those atoms.", "Electrons between the atoms, as in an electride, count as an atom's unless the density has a maximum there.", "The remaining notes are on the crystal's structure and ground state.", "r²SCAN puts the magnetic metals Cr, Fe and Co too low in energy beside many of their compounds, so one that has been made can seem unstable, most of all where that element is among its competing phases.", "r²SCAN can give a metal moments that are too large, or that the real one lacks, and can choose the wrong order."], "caution": "The crystal's structure or ground state is in some doubt; see the notes after the results.", "structure": {"cell": {"a": 5.02, "b": 18.868, "c": 14.258}, "sites": [["Sc", "8f", 0, 0.0324, 0.1772], ["Sc", "8f", 0, 0.1226, 0.914], ["Sc", "8f", 0, 0.204, 0.6814], ["Fe", "8c", 0.25, 0.25, 0], ["Fe", "8e", 0.25, 0.1605, 0.25], ["Fe", "8f", 0, 0.0406, 0.6229], ["Si", "8d", 0.2465, 0, 0], ["Si", "8e", 0.25, 0.4145, 0.25], ["Si", "8f", 0, 0.0862, 0.358], ["Si", "8f", 0, 0.1388, 0.5077], ["Si", "8f", 0, 0.1659, 0.0996], ["Si", "8f", 0, 0.2363, 0.3563]], "relaxed_in": "r²SCAN", "starting_structure": "a calculated one from the Materials Project"}, "values": {"mean_charges_e": {"Sc": 1.5, "Fe": -0.35, "Si": -0.58}, "charges_of_unlike_sites_e": {"Fe1": -0.23, "Fe2": -0.24, "Fe3": -0.56, "Si1": -0.32, "Si2": -1.06, "Si3": -0.44, "Si4": -0.5, "Si5": -0.43, "Si6": -0.71}, "mean_basin_volumes_Å3": {"Sc": 10.3, "Fe": 12.7, "Si": 16.7}}, "ground_state": {"method": "r²SCAN", "program": "our DFT code", "energy_above_hull_meV_per_atom": 32, "magnetic_order": "ferrimagnetic", "kind_of_order_is_decided_in_this_method": false}, "notes_on_the_results": {"notes": ["The remaining notes are on the crystal's structure and ground state.", "The magnetic order is undecided, since the lowest states are too close to rank with confidence."]}, "run_times": {"this_property": ["Our DFT code, r²SCAN single point with Bader charges (48 atoms, 144 k-points, spin-polarised): 5.6 min on 16 vCPUs (AMD EPYC)."]}}